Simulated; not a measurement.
{"formula": "YCuSn", "space_group": "Pnma", "property": "orbital make-up of the electronic states", "method": {"name": "r²SCAN, with Löwdin's projections of the states", "program": "our DFT code", "known_error": "In our tests on 61 crystals, our DFT code and VASP agreed within 0.05 eV on a centre and 1 point on a share nine times in ten, but another choice of orbitals often changes a share by 10 to 60% of itself, and typically moves a centre by 0.1 eV, or by 0.3 for an early metal's d and 0.7 for a metal's p."}, "notes": ["Our DFT code projects the states on free atoms' orbitals, made orthogonal by Löwdin's method, and our own script averages over energy, so counts and shares are approximate.", "A shell's centre is the mean energy of the middle 80% of its filled states, over all its element's atoms, and its marks are the means around their 10% and 90% points. Its count includes its share of the bonds, so a formally empty shell has one too.", "Energies are from the Fermi level, and states are counted down to −12 eV, or −17 for Y 4d, Sn 5s and Sn 5p. A shell may have gaps between its marks, so its centre is a mean and needn't be a level. Weight in a distant band can pull a mark far out, and the centre too.", "Densities of states are of both spins, and are converged to about 5%, except beside narrow peaks and in dips. Those at the Fermi level are averaged over about 0.1 eV, so beside a steep edge they take in its tail.", "The rest of the states lies in shells that aren't named, such as most elements' outer s, or in no orbital, as between the atoms. Most metals' empty p shells aren't projected on, so their neighbours' counts and shares take in part of that weight.", "The d shell of Y is wide enough to take in part of the neighbours' states, so its weight in the filled states and at the Fermi level can be too high.", "These states are calculated without spin–orbit coupling, which would split Sn 5p."], "caution": "The crystal's structure or ground state is in some doubt; see the notes after the results.", "structure": {"cell": {"a": 7.346, "b": 4.505, "c": 7.76}, "sites": [["Y", "4c", 0.0044, 0.25, 0.2166], ["Cu", "4c", 0.3181, 0.25, 0.9193], ["Sn", "4c", 0.219, 0.25, 0.5904]], "relaxed_in": "r²SCAN", "starting_structure": "a calculated one from the Open Quantum Materials Database"}, "values": {"filled_shells": {"Y 4d": {"electrons_per_atom": 2.1, "centre_eV": -2.43, "lower_mark_eV": -6.7, "upper_mark_eV": -0.4}, "Cu 3d": {"electrons_per_atom": 9.7, "centre_eV": -3.3, "lower_mark_eV": -3.9, "upper_mark_eV": -2.5}, "Sn 5s": {"electrons_per_atom": 1.4, "centre_eV": -8.0, "lower_mark_eV": -9.1, "upper_mark_eV": -4.3}, "Sn 5p": {"electrons_per_atom": 3.4, "centre_eV": -2.7, "lower_mark_eV": -4.9, "upper_mark_eV": -0.8}}, "states_at_the_fermi_level_per_eV_per_atom": 0.3, "mean_states_per_eV_per_atom_in_ranges_from_the_fermi_level": {"−1.5 to 0 eV": 0.48, "−0.3 to 0 eV": 0.29, "0 to 0.3 eV": 0.36, "0 to 1.5 eV": 0.43}, "shares_at_the_fermi_level_percent": {"Y 4d": 67, "Sn 5p": 16, "Cu 3d": 8, "Sn 5s": 1, "the rest": 9}, "states_at_the_fermi_level_per_eV_per_atom_of_its_element": {"Y 4d": 0.6, "Cu 3d": 0.067, "Sn 5s": 0.007, "Sn 5p": 0.14}}, "ground_state": {"method": "r²SCAN", "program": "our DFT code", "energy_above_hull_meV_per_atom": 40, "magnetic_order": "none"}, "notes_on_the_results": {"notes": ["Within 1.5 eV of the Fermi level the density of states, per eV and atom and averaged over about 0.1 eV, is highest (0.73) at the lower end of that range. Within 1.5 eV of the Fermi level it is lowest (0.28) at −0.05 eV.", "The remaining notes are on the crystal's structure and ground state.", "The crystal lies 40 meV per atom above another structure of this formula, one from our own calculations in space group F-43m."]}, "run_times": {"this_property": ["Our DFT code, r²SCAN single point with density of states (12 atoms, 200 k-points, 1,215-point k-mesh for the density of states): 30 s on 16 vCPUs (Intel Xeon)."]}}